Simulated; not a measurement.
{"formula": "SiP", "space_group": "C2/m", "property": "orbital make-up of the electronic states", "method": {"name": "r²SCAN+rVV10, with Löwdin's projections of the states", "program": "our DFT code", "known_error": "In our tests on 61 crystals, our DFT code and VASP agreed within 0.05 eV on a centre and 1 point on a share nine times in ten, but another choice of orbitals often changes a share by 10 to 60% of itself, and typically moves a centre by 0.1 eV, or by 0.3 for an early metal's d and 0.7 for a metal's p."}, "notes": ["Our DFT code projects the states on free atoms' orbitals, made orthogonal by Löwdin's method, and our own script averages over energy, so counts and shares are approximate.", "A shell's centre is the mean energy of the middle 80% of its filled states, over all its element's atoms, and its marks are the means around their 10% and 90% points. Its count includes its share of the bonds, so a formally empty shell has one too.", "Energies are from the valence-band top, and states are counted down to −17 eV. A shell may have gaps between its marks, so its centre is a mean and needn't be a level. Weight in a distant band can pull a mark far out, and the centre too.", "The shares of the highest filled and the lowest empty state are means over any states that are degenerate with them. Those within 0.3 eV can differ, since a flatter band nearby can outweigh that state.", "The rest of the states lies in shells that aren't named, such as most elements' outer s, or in no orbital, as between the atoms.", "The remaining notes are on the crystal's structure and ground state.", "The gap in r²SCAN+rVV10 is typically 20 to 30% too narrow, by our tests."], "values": {"filled_shells": {"Si 3p": {"electrons_per_atom": 2.5, "centre_eV": null, "lower_mark_eV": null, "upper_mark_eV": -1.9}, "P 3p": {"electrons_per_atom": 3.6, "centre_eV": -3.55, "lower_mark_eV": -7.8, "upper_mark_eV": -1.4}}, "shares_within_0.3_eV_of_the_valence_band_top_percent": {"P 3p": 65, "Si 3p": 19, "the rest": 16}, "shares_within_0.3_eV_of_the_conduction_band_bottom_percent": {"Si 3p": 40, "P 3p": 26, "the rest": 34}, "shares_of_the_highest_filled_state_percent": {"P 3p": 68, "Si 3p": 17, "the rest": 15}, "shares_of_the_lowest_empty_state_percent": {"Si 3p": 44, "P 3p": 26, "the rest": 30}}, "structure": {"cell": {"a": 15.845, "b": 3.523, "c": 9.346, "beta": 107.67}, "sites": [["Si", "4i", 0.0686, 0, 0.0941], ["Si", "4i", 0.2597, 0, 0.7059], ["Si", "4i", 0.3676, 0, 0.5818], ["P", "4i", 0.0427, 0, 0.3226], ["P", "4i", 0.3342, 0, 0.3289], ["P", "4i", 0.3501, 0, 0.9458]], "relaxed_in": "r²SCAN+rVV10", "starting_structure": "a calculated one from the Alexandria database"}, "ground_state": {"method": "r²SCAN+rVV10", "program": "our DFT code", "energy_above_hull_meV_per_atom": 0, "magnetic_order": "none"}, "notes_on_the_results": {"notes": ["Part of Si 3p lies far down, among the s bands, which pull its lower mark down to −11.8 eV, and can pull its centre too, which comes out at −5.19 eV, so neither is given as a value."]}, "run_times": {"this_property": ["Our DFT code, r²SCAN+rVV10 single point with density of states (12 atoms, 147 k-points, 1,792-point k-mesh for the density of states): 34 s on 16 vCPUs (AMD EPYC)."]}}